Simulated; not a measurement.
{"formula": "PrCoSb2", "space_group": "P4/nmm", "property": "surface energy and work function", "of": {"face": "(0 0 1)", "terminations": ["2 Sb, with Pr at 2.59 Å beneath it as cut", "Pr, with Sb at 1.09 Å beneath it as cut"]}, "method": {"name": "r²SCAN on a slab", "program": "our DFT code", "known_error": "In our r²SCAN tests on four faces of Fe and Ni, work functions were 0.25 to 1.0 eV too low, and Fe's mean surface energy matched measurement; other magnets' are untested."}, "notes": ["The slab was started in the crystal's magnetic order, and no other was tried at the face.", "The surface stress is rough: in our test on one face of a metal, it went from 0.8 to 1.9 N/m with the mesh and the thickness.", "The moments are sizes, for each element's outermost atoms, however deep those lie. Each is within a sphere whose radius is about 0.4 of its atom's shortest bond, so a change in that bond at the face changes the value by that alone.", "The cut breaks 20.7 Pr–Sb (3.38 to 3.41 Å) bonds per nm², for the two new faces together.", "The slab's two sides differ, so its energy and stress are their means, and any pair of numbers is in the order of the terminations.", "The slab is bare and stoichiometric. A learned potential (PET-OMat) chose its cut and starting positions, from which r²SCAN relaxed it, with its middle held. A reconstruction may have been missed, and no other thickness was tried.", "The values leave out spin–orbit coupling.", "The remaining notes are on the crystal's structure and ground state.", "Pr is calculated as trivalent, with its 4f electrons held in the core, so their moment and levels are left out. Its PAW file is pslibrary's, regenerated with an added f projector that was set by agreement with VASP.", "r²SCAN puts the magnetic metals Cr, Fe and Co too low in energy beside many of their compounds, so one that has been made can seem unstable, most of all where that element is among its competing phases.", "The ground state's values with spin–orbit coupling are our DFT code's without it, plus the changes that VASP finds in r²SCAN, since our DFT code can't add it with our PAW files that hold 4f electrons in the core.", "r²SCAN can give a metal moments that are too large, or that the real one lacks, and can choose the wrong order."], "caution": "The crystal's structure or ground state is in some doubt; see the notes after the results.", "values": {"mean_surface_energy_J_per_m2": 0.86, "work_function_eV": [5.12, 2.5], "mean_tensile_surface_stress_averaged_over_directions_N_per_m": 0.2, "outer_atoms_move_out_from_slab_middle_A": [{"Sb": 0.01}, {"Pr": -0.33}], "moment_within_spheres_of_topmost_atoms_μB": [{"Co": 1.44}, {"Co": 1.43}], "their_moment_within_spheres_in_the_crystal_μB": [{"Co": 1.41}, {"Co": 1.41}]}, "structure": {"origin_choice": 2, "cell": {"a": 4.399, "c": 9.953}, "sites": [["Pr", "2c", 0.25, 0.25, 0.2403], ["Co", "2a", 0.75, 0.25, 0], ["Sb", "2b", 0.75, 0.25, 0.5], ["Sb", "2c", 0.25, 0.25, 0.8695]], "relaxed_in": "r²SCAN", "starting_structure": "a calculated one from the Materials Project", "slab": {"atoms": 64, "thickness_A": 19.9, "surface_cell": {"a": 6.24, "b": 12.41, "gamma": 90.0}}}, "ground_state": {"method": "r²SCAN", "program": "our DFT code", "energy_above_hull_meV_per_atom": 88, "magnetic_order_without_4f_moments": "antiferromagnetic"}, "notes_on_the_results": {"notes": ["The remaining notes are on the crystal's structure and ground state.", "In its magnetic order, a distortion strains the crystal by up to 0.2% and shifts atoms by up to 0.04 Å, which is averaged out in the structure that is given."]}, "run_times": {"this_property": ["The learned potential PET-OMat, first guess at the structure, which DFT may not use (32 atoms): 10 s on 4 vCPUs (AMD EPYC).", "The learned potential PET-OMat, screening and relaxations of candidate slabs, 3 runs (at most 96 atoms): from 70 s (1 face) to 98 s (5 faces) on 16 vCPUs, summing to 4.3 min.", "Our DFT code, r²SCAN relaxation in a fixed cell, 2 runs (spin-polarised, cell with vacuum): 3.6 min (64 atoms, 18 k-points, 6 steps) and 14 min (96 atoms, 12 k-points, 7 steps) on 16 vCPUs (AMD EPYC).", "Our DFT code, r²SCAN relaxation in a fixed cell (96 atoms, 12 k-points, spin-polarised, cell with vacuum, 7 steps): 19 min on 32 vCPUs (Intel Xeon).", "Our DFT code, r²SCAN single point, 6 runs (spin-polarised): from 2.8 min (32 atoms, 315 k-points) to 20 min (96 atoms, 20 k-points, cell with vacuum) on 16 vCPUs, summing to 55 min.", "Together these used 31 vCPU-hours.", "These runs were for 3 cuts of its faces together."]}}